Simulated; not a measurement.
{"material": "amorphous Y₁O₀.₉₁N₀.₃₉ on GaN", "family": "amorphous insulators on GaN and silicon carbide", "design": {"channel": "GaN", "host": "Y", "guest": null, "share": 0.1, "nitrogen": 0.3}, "what": "one cell of amorphous Y₁O₀.₉₁N₀.₃₉", "formula": "Y43N17O39", "method": "Quenched from the melt with the learned potential PET-MAD, which also gave the vibrations, and relaxed with its cell in r²SCAN (our DFT code). The gap with vibrations is from one snapshot, so its difference from the gap at rest is noisy. A gap is at Γ. It passes over one filled level for every 20 anions, and up to as many empty ones that are spread over fewer than ten atoms. The optical permittivity is from r²SCAN in VASP.", "check_against_measurements": {"summary": "Barriers for holes were compared with 18 photoemission values from three groups, mostly of simple oxides on GaN. A change of insulator within one group's values was 0.63 eV off, against 1.03 eV for predicting no change, but among the metal oxides alone it was hardly better than predicting no change. Barriers for electrons failed the same check (1.6 eV off, no better than no change), and oxynitrides, the interface's own dipole and the other properties are unchecked.", "properties": {"barrier for holes": {"bar": "missed, with an error in a change of 0.63 eV, where 0.5 was allowed and predicting no change gives 1.03", "least_change_taken_as_resolved": "0.65 eV"}}, "failed": {"barrier for electrons": "an error in a change of 1.63 eV, against a bar of 0.50 and 1.60 for predicting no change"}}, "known_limit": "Against 12 measured cases on GaN and SiC, ten of this method's conduction edges were within about 0.8 eV, as often high as low. MgO's was about 3 eV too low, and that of an oxide of Al and Ti 1.5 eV too high. So a change in the barrier for electrons between insulators was no better than predicting none.", "caveats": ["By our own rule, a cell is partly crystallised if its cations' strongest Bragg peak is over half a perfect crystal's. Glassy ones have 0.15 to 0.4 of it, and some lie between.", "The hybrid's gaps of these glasses can miss those of real films by about 2 eV either way. Silica's is 9.9 eV against a measured 8.9 (Afanas'ev and Stesmans, 2000), and MgO's barriers on GaN are 2.3 eV for holes and 0.1 for electrons, against a measured 1.2 and 2.8 (Supardan and colleagues, 2019)."], "quench_ps": 13.8, "partly_crystallised": false, "density_g_cm3": 4.845, "optical_permittivity_zz": 4.606, "gap_ev": {"r2scan": 2.483, "hse06": 3.217, "dielectric_dependent_pbe0": 3.691, "dielectric_dependent_pbe0_with_vibrations": 3.455}, "cations": {"Y": {"anions_around": 5.419, "median_bond_angstrom": 2.292}}, "largest_force_left_ev_angstrom": 0.043, "structure_from_learned_potential": {"lattice_angstrom": [[11.717, 0.0, 0.0], [0.0, 11.717, 0.0], [0.0, 0.0, 11.717]], "sites_fractional": [["O", 0.0186, 0.63, 0.8212], ["Y", 0.094, 0.2554, 0.7614], ["Y", 0.3489, 0.9839, 0.2619], ["Y", 0.7287, 0.2788, 0.6293], ["O", 0.5651, 0.2088, 0.0112], ["O", 0.9544, 0.0596, 0.3285], ["Y", 0.397, 0.1954, 0.0901], ["Y", 0.0731, 0.0204, 0.4751], ["Y", 0.351, 0.5266, 0.501], ["Y", 0.6446, 0.6947, 0.9768], ["O", 0.9192, 0.8602, 0.772], ["N", 0.9126, 0.9213, 0.5432], ["Y", 0.4352, 0.7088, 0.2081], ["Y", 0.9325, 0.2003, 0.9958], ["O", 0.5724, 0.2027, 0.7305], ["O", 0.7056, 0.988, 0.746], ["O", 0.7041, 0.6972, 0.7929], ["O", 0.771, 0.5364, 0.9886], ["Y", 0.7809, 0.0067, 0.419], ["N", 0.2567, 0.2315, 0.8674], ["Y", 0.3994, 0.2964, 0.752], ["Y", 0.6988, 0.9123, 0.1517], ["O", 0.8336, 0.1955, 0.7494], ["O", 0.424, 0.9128, 0.7051], ["N", 0.796, 0.7831, 0.0509], ["Y", 0.1794, 0.3451, 0.0125], ["O", 0.0204, 0.3487, 0.9134], ["Y", 0.757, 0.8213, 0.6672], ["O", 0.0848, 0.1092, 0.6458], ["Y", 0.8984, 0.9043, 0.9517], ["N", 0.1174, 0.1896, 0.0885], ["O", 0.2748, 0.5957, 0.337], ["Y", 0.8488, 0.5226, 0.5834], ["O", 0.4462, 0.3702, 0.4241], ["Y", 0.8806, 0.73, 0.4088], ["N", 0.5017, 0.4391, 0.8491], ["N", 0.4006, 0.1651, 0.2903], ["Y", 0.4064, 0.8617, 0.9729], ["O", 0.0139, 0.0787, 0.873], ["Y", 0.5551, 0.7399, 0.4627], ["N", 0.3406, 0.0139, 0.0685], ["Y", 0.1034, 0.5614, 0.2678], ["Y", 0.5886, 0.5676, 0.7356], ["O", 0.2299, 0.8656, 0.8384], ["Y", 0.6858, 0.1363, 0.8714], ["N", 0.0611, 0.8751, 0.0489], ["Y", 0.39, 0.5493, 0.9605], ["O", 0.4758, 0.6381, 0.602], ["O", 0.8192, 0.8644, 0.296], ["Y", 0.9163, 0.0377, 0.7088], ["O", 0.136, 0.1944, 0.4287], ["N", 0.5424, 0.8218, 0.0947], ["Y", 0.481, 0.4471, 0.2469], ["N", 0.2596, 0.3795, 0.61], ["O", 0.5333, 0.5587, 0.0881], ["N", 0.2292, 0.6598, 0.5921], ["O", 0.8816, 0.2613, 0.177], ["N", 0.7876, 0.049, 0.0224], ["N", 0.4058, 0.825, 0.3595], ["Y", 0.6262, 0.4022, 0.9967], ["N", 0.9943, 0.4137, 0.6781], ["N", 0.6363, 0.343, 0.2301], ["O", 0.7352, 0.6742, 0.5273], ["O", 0.8699, 0.5887, 0.2775], ["O", 0.6669, 0.0709, 0.272], ["Y", 0.5686, 0.2161, 0.3633], ["Y", 0.031, 0.337, 0.5024], ["Y", 0.8864, 0.6311, 0.0985], ["Y", 0.0161, 0.9004, 0.2304], ["N", 0.0348, 0.3979, 0.325], ["Y", 0.3494, 0.7364, 0.7225], ["Y", 0.2645, 0.0084, 0.6998], ["O", 0.7726, 0.2952, 0.9528], ["Y", 0.0455, 0.2146, 0.259], ["O", 0.0712, 0.5772, 0.082], ["Y", 0.7136, 0.1895, 0.1382], ["O", 0.741, 0.4541, 0.7177], ["Y", 0.1672, 0.0312, 0.9866], ["Y", 0.5534, 0.0336, 0.6306], ["O", 0.3124, 0.7154, 0.056], ["Y", 0.83, 0.4045, 0.2984], ["N", 0.8314, 0.3626, 0.4822], ["O", 0.1751, 0.9459, 0.3283], ["O", 0.9754, 0.6566, 0.5554], ["O", 0.5226, 0.6026, 0.3401], ["O", 0.644, 0.8988, 0.5238], ["O", 0.1806, 0.8974, 0.5775], ["Y", 0.0493, 0.7793, 0.6638], ["O", 0.349, 0.3922, 0.0939], ["O", 0.4776, 0.696, 0.8634], ["O", 0.0565, 0.7404, 0.325], ["Y", 0.312, 0.2399, 0.4677], ["Y", 0.1425, 0.7127, 0.9602], ["Y", 0.2299, 0.7749, 0.4248], ["O", 0.6654, 0.1423, 0.5105], ["Y", 0.1493, 0.5287, 0.7027], ["O", 0.2546, 0.5987, 0.843], ["O", 0.376, 0.1328, 0.6065], ["Y", 0.8947, 0.4681, 0.8461]]}, "structure_after_r2scan": {"lattice_angstrom": [[11.681, 0.167, 0.267], [0.167, 11.667, -0.249], [0.267, -0.249, 11.796]], "sites_fractional": [["O", 0.0575, 0.7171, 0.8224], ["Y", 0.1163, 0.2787, 0.7447], ["Y", 0.3458, 0.9801, 0.2662], ["Y", 0.7249, 0.2762, 0.6101], ["O", 0.5545, 0.2032, 0.0151], ["O", 0.9609, 0.06, 0.3253], ["Y", 0.3839, 0.2006, 0.1077], ["Y", 0.0708, 0.0354, 0.4754], ["Y", 0.3417, 0.5224, 0.5258], ["Y", 0.6756, 0.695, 0.9493], ["O", 0.8991, 0.8753, 0.76], ["N", 0.9108, 0.9522, 0.5476], ["Y", 0.4722, 0.7136, 0.2043], ["Y", 0.9387, 0.1813, 0.0041], ["O", 0.572, 0.2012, 0.7279], ["O", 0.6608, 0.9758, 0.7519], ["O", 0.7205, 0.6753, 0.7566], ["O", 0.7624, 0.5196, 0.969], ["Y", 0.7851, 0.0043, 0.4114], ["N", 0.2575, 0.2375, 0.8693], ["Y", 0.4032, 0.2966, 0.7623], ["Y", 0.7265, 0.899, 0.1435], ["O", 0.8224, 0.2053, 0.7467], ["O", 0.4205, 0.8934, 0.6469], ["N", 0.8271, 0.7592, 0.0333], ["Y", 0.1659, 0.348, 0.0106], ["O", 0.0106, 0.3308, 0.911], ["Y", 0.7545, 0.8348, 0.6529], ["O", 0.0994, 0.1144, 0.6543], ["Y", 0.9287, 0.8875, 0.9396], ["N", 0.1185, 0.1934, 0.0929], ["O", 0.2937, 0.5719, 0.3516], ["Y", 0.8232, 0.5512, 0.6145], ["O", 0.4408, 0.3651, 0.4404], ["Y", 0.8804, 0.6985, 0.3837], ["N", 0.4947, 0.4338, 0.8695], ["N", 0.3824, 0.1644, 0.3029], ["Y", 0.4269, 0.8643, 0.9808], ["O", 0.0237, 0.0572, 0.878], ["Y", 0.5459, 0.7462, 0.4748], ["N", 0.35, 0.018, 0.079], ["Y", 0.1465, 0.5441, 0.2431], ["Y", 0.5693, 0.5581, 0.7479], ["O", 0.2737, 0.8904, 0.8493], ["Y", 0.6735, 0.1289, 0.8683], ["N", 0.0808, 0.8876, 0.0553], ["Y", 0.3815, 0.5487, 0.981], ["O", 0.4723, 0.626, 0.6106], ["O", 0.838, 0.8535, 0.2927], ["Y", 0.9301, 0.052, 0.7174], ["O", 0.1141, 0.2226, 0.4439], ["N", 0.5732, 0.8149, 0.083], ["Y", 0.4666, 0.4589, 0.272], ["N", 0.2524, 0.3837, 0.6347], ["O", 0.5197, 0.5451, 0.1048], ["N", 0.2204, 0.6652, 0.6028], ["O", 0.8728, 0.2545, 0.1838], ["N", 0.7949, 0.0328, 0.014], ["N", 0.4062, 0.8224, 0.3585], ["Y", 0.6138, 0.3965, 0.014], ["N", 0.9829, 0.4363, 0.693], ["N", 0.62, 0.3349, 0.2322], ["O", 0.733, 0.6833, 0.5105], ["O", 0.835, 0.5798, 0.2469], ["O", 0.6686, 0.06, 0.2648], ["Y", 0.5551, 0.21, 0.3601], ["Y", 0.0211, 0.389, 0.4963], ["Y", 0.8975, 0.595, 0.0767], ["Y", 0.0267, 0.8917, 0.2348], ["N", 0.0305, 0.418, 0.3093], ["Y", 0.3503, 0.7408, 0.729], ["Y", 0.2658, 0.0057, 0.6919], ["O", 0.7671, 0.2769, 0.965], ["Y", 0.0392, 0.224, 0.2641], ["O", 0.0922, 0.5679, 0.0623], ["Y", 0.7081, 0.1787, 0.134], ["O", 0.7125, 0.4346, 0.7129], ["Y", 0.1837, 0.0331, 0.9863], ["Y", 0.5467, 0.0351, 0.6194], ["O", 0.3319, 0.7265, 0.0709], ["Y", 0.8087, 0.4061, 0.2989], ["N", 0.8279, 0.388, 0.485], ["O", 0.1756, 0.938, 0.3357], ["O", 0.9612, 0.6607, 0.5516], ["O", 0.5421, 0.609, 0.3428], ["O", 0.6492, 0.9044, 0.5119], ["O", 0.1735, 0.9021, 0.5702], ["Y", 0.0426, 0.7905, 0.649], ["O", 0.3125, 0.4116, 0.1172], ["O", 0.4883, 0.6997, 0.863], ["O", 0.0706, 0.7174, 0.3104], ["Y", 0.2994, 0.2429, 0.4802], ["Y", 0.1607, 0.726, 0.9752], ["Y", 0.2331, 0.7695, 0.4229], ["O", 0.6575, 0.144, 0.498], ["Y", 0.1348, 0.5552, 0.7293], ["O", 0.2656, 0.6033, 0.8505], ["O", 0.3709, 0.1358, 0.6093], ["Y", 0.8508, 0.3902, 0.8353]]}, "run_times": ["r²SCAN and HSE06 on the channel's crystal in our DFT code (4 atoms): 11 s on 16 vCPUs (Intel Xeon).", "melt, quench and vibrations of the glass with PET-MAD, 6 runs (99 atoms): 997 to 1,136 s each on 4 vCPUs (Intel Xeon).", "r²SCAN relaxation of the glass in our DFT code, 6 runs (99 atoms): 90 to 743 s each on 16 vCPUs (AMD EPYC).", "levels of the glass in our DFT code, once with HSE06 and twice with dielectric-dependent PBE0, 6 runs (99 atoms): 201 to 365 s each on 16 vCPUs (AMD EPYC).", "melt and quench of the insulator on the channel with PET-MAD, 10 runs (282 atoms): 809 to 3,004 s each on 16 vCPUs (AMD EPYC, Intel Xeon).", "r²SCAN relaxation of the stack in our DFT code, 10 runs (372 atoms): 436 to 1,652 s each on 16 vCPUs (AMD EPYC, Intel Xeon)."]}